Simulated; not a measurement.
{"formula": "SrAu2Sn2", "space_group": "I4/mmm", "property": "Bader charges", "method": {"name": "r²SCAN, with Bader's analysis of the density", "program": "our DFT code", "known_error": "In our tests on over 100 crystals, our DFT code's and VASP's mean charges of an element differed by 0.01 e in the median, and by about 0.3 e at most, in perchlorates, where our DFT code's match a calculation with all the electrons."}, "notes": ["A Bader charge is not an oxidation state: in a salt it's usually smaller, and in an alloy it also counts how the atoms share the space.", "Our own script averages the atoms' charges, and gives any maximum of the density on a bond between two like atoms of a non-metal or metalloid to those atoms.", "Electrons between the atoms, as in an electride, count as an atom's unless the density has a maximum there.", "The values leave out spin–orbit coupling."], "caution": "The crystal's structure or ground state is in some doubt; see the notes after the results.", "values": {"mean_charges_e": {"Sr": 1.47, "Au": -1.02, "Sn": 0.29}, "mean_basin_volumes_Å3": {"Sr": 20.5, "Au": 28.7, "Sn": 24.4}}, "structure": {"cell": {"a": 4.613, "c": 11.92}, "sites": [["Sr", "2a", 0, 0, 0], ["Au", "4e", 0, 0, 0.3859], ["Sn", "4d", 0, 0.5, 0.25]], "relaxed_in": "r²SCAN", "starting_structure": "a calculated one from the Alexandria database"}, "ground_state": {"method": "r²SCAN", "program": "our DFT code", "energy_above_hull_meV_per_atom": 48, "magnetic_order": "none"}, "notes_on_the_results": {"notes": ["The remaining notes are on the crystal's structure and ground state.", "The crystal lies 48 meV per atom above another structure of this formula, one from the Materials Project in space group P4/nmm."]}, "run_times": {"this_property": ["Our DFT code, r²SCAN single point with Bader charges (5 atoms, 800 k-points): 21 s on 4 vCPUs (Intel Xeon)."]}}